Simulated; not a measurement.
{"formula": "Cu5ZnGe", "space_group": "Cmmm", "property": "relaxed structure and formation energy", "method": {"name": "r²SCAN", "program": "dft", "known_error": "On alloys and other crystals with few anions or none in our tests, it missed measured formation enthalpies by 0.05 eV per atom and volumes by 1.5% on average. Its competing phases and elements may have used any of our builds. Put on one zero, their energies agreed within 0.13 meV per atom in nine of ten, but about one magnetic run in fifty ended in another state."}, "notes": ["A learned potential took the relaxation's first steps, and DFT finished it. No distortion of lower symmetry was looked for, except any that an order of spins or orbitals brings, so the crystal may be unstable against one.", "The hull is built from a list of measured and predicted phases of these elements, in the same method. Most of those were relaxed by a learned potential and then loosely by DFT, which in a few left the potential's cell as it was.", "In our tests the cohesive energies of 22 transition metals missed by 0.4 eV per atom on average, and a compound carries its elements' errors in proportion.", "The states at the Fermi level are averaged over about 0.1 eV.", "A label such as Cu1 counts that element's sites, in the structure's order.", "The formation energy is relative to fcc Cu, hcp Zn and diamond Ge.", "Our list of phases has no other structure of this formula, so none was compared."], "structure": {"cell": {"a": 4.927, "b": 7.466, "c": 5.031}, "sites": [["Cu", "2a", 0, 0, 0], ["Cu", "8m", 0.25, 0.25, 0.2546], ["Zn", "2d", 0, 0, 0.5], ["Ge", "2b", 0.5, 0, 0]], "relaxed_in": "r²SCAN", "before_relaxation": {"source": "a calculated one from the Alexandria database", "space_group": "Cmmm", "cell": {"a": 4.986, "b": 7.662, "c": 5.054}, "sites": [["Cu", "2a", 0, 0, 0], ["Cu", "8m", 0.25, 0.25, 0.2542], ["Zn", "2d", 0, 0, 0.5], ["Ge", "2b", 0.5, 0, 0]]}}, "values": {"formation_energy_eV_per_atom": 0.055, "energy_above_hull_meV_per_atom": 98, "cohesive_energy_eV_per_atom": 3.49, "band_gap_eV": 0.0, "states_at_fermi_level_per_eV_per_atom": 0.27, "unenhanced_sommerfeld_coefficient_mJ_per_K2_per_mol_of_atoms": 0.63, "density_g_per_cm3": 8.18, "volume_Å3_per_atom": 13.22, "magnetic_order": "none", "dimensions_of_bonding": 3, "is_polar": false, "nearest_neighbours_Å": {"Cu–Cu": 2.46, "Cu–Ge": 2.46, "Cu–Zn": 2.52}, "neighbours": {"Cu1": "2 Ge at 2.46 Å, 2 Zn at 2.52 Å and 8 Cu at 2.58 Å [cuboctahedron]", "Cu2": "6 Cu at 2.46 to 2.58 Å, 2 Zn at 2.55 Å and 2 Ge at 2.58 Å", "Zn": "10 Cu (2 at 2.52 and 8 at 2.55 Å)", "Ge": "10 Cu (2 at 2.46 and 8 at 2.58 Å)"}, "shortest_distances_of_other_pairs_Å": {"Zn–Ge": 3.52}, "lowest_mixture_of_other_formulas": [{"formula": "Cu3Zn", "space_group": "Pm-3m", "share_of_atoms": 0.571, "formation_energy_eV_per_atom": -0.076, "structure_is_by_analogy": true}, {"formula": "Cu", "share_of_atoms": 0.286}, {"formula": "Ge", "share_of_atoms": 0.143}], "energy_above_that_mixture_meV_per_atom": 98}, "notes_on_the_results": {"notes": ["No lower state came from starting with parallel spins."]}, "run_times": {"relaxation_and_ground_state": ["The learned potential PET-MAD, first guess at the structure, which DFT may not use (7 atoms): 13 s on 4 vCPUs (AMD EPYC).", "r²SCAN single point, 5 runs (7 atoms): from 8 s (384 k-points, light settings) to 21 s (1,024 k-points) on 4 vCPUs (Intel Xeon), summing to 75 s.", "r²SCAN relaxation, 2 runs (7 atoms): 9 s (432 k-points, 8 steps) and 10 s (1,024 k-points, 4 steps) on 16 vCPUs (Intel Xeon).", "r²SCAN single point with band energies (7 atoms, 480 k-points, bands at 382 k-points): 10 s on 16 vCPUs (Intel Xeon).", "Together these used 14 vCPU-minutes."]}}